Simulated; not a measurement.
{"step": "CHCOH* → CCOH* + H*", "face": "Rh(211)", "about": "Part of a network of reactions for the thermal atomic layer deposition of Rh on itself. The slab was cut from the crystal at rev-vdW-DF2's lattice (a = 3.811 Å), and is 8.4 Å thick, with its lowest 50% of atoms held. It has (111) terraces three atoms wide, between (100) steps. In rev-vdW-DF2's tests of this slab with Cl, CO and an adatom, a finer k-mesh than the energies' moved an energy of adsorption by up to 0.02 eV (1.3%), a wider cell (where the site was the same) by 0.006 eV (0.4%), and more held layers by 0.03 eV (1.7%), where the percentages are of those energies' mean size. The clean slab has no moment in rev-vdW-DF2, but r²SCAN+rVV10 has a magnetic state that is 2 meV an atom lower, which isn't used.", "method": "Plane-wave PAW DFT in our DFT code. rev-vdW-DF2 made the structures and vibrations, from starts that learned potentials proposed, and r²SCAN+rVV10, optB88-vdW and RPBE are single points on those structures. optB88-vdW is close kin to rev-vdW-DF2, so their agreement shows little, and RPBE has no dispersion, so it binds large fragments too weakly. A star marks what is adsorbed. Each fragment is alone in its cell on a clean face, where a film that grows is crowded and rough. Energies are electronic, with no zero-point energy unless they say so. The slab is Rh72, with its lowest 36 atoms held, in a cell of 1.07 nm² by 25 Å, with a dipole correction. Its k-mesh is 2×2 shifted for structures and 3×3 for energies, which are extrapolated from a Gaussian smearing of 0.2 eV. Each energy had a search for lower electronic states. rev-vdW-DF2's also tested for a magnet, and the other methods have spin only where it found one. Wavenumbers are with the slab held still, so by the reduced mass the stretch of a bond to one of its atoms is too low, by up to about half where that atom is much the lighter. Reactants and products are each at their lowest found, and apart, from runs that aren't among those timed here. Free molecules and solids were relaxed in rev-vdW-DF2 too, in cells and meshes of their own, and each method has one cutoff for them and the slab. Atoms count as bonded within 1.22 times the sum of their covalent radii plus 0.1 Å, and hollows of different stacking aren't told apart.", "search": "The learned potential PET-MAD began 18 scans and 40 guesses with the bonds half made, and refined the lowest, which it also tried at 24 other places. Another learned potential climbed from 32 copies of the lowest tops. DFT tried 1 of the lowest paths, and a lower one may exist. Moves between sites and conformers are taken to be faster than the step. One calculator jumped between all these structures, which is the likely cause of any warning on its trajectory's energy.", "known_errors": ["Against 15 barriers of small molecules on Ru, Rh, Ir and NiAl, derived from measurements (three are those of functionals that match molecular beams, one of them RPBE), the mean absolute error was 0.41 eV (46% of the mean size) in rev-vdW-DF2, 0.50 (55%) in r²SCAN+rVV10, 0.35 (39%) in optB88-vdW and 0.16 (18%) in RPBE. On average rev-vdW-DF2 put the 7 from the gas 0.56 eV (77%) too low, the 5 splittings on the surface 0.29 eV (31%) too low and the 3 recombinations 0.28 eV (22%) too high. In rev-vdW-DF2, 29 differences between them of over 0.2 eV (0.87 on average) were 58% off, and 86% had the right sign. So rev-vdW-DF2 missed our pass mark (0.2 eV and 25%, with differences under 50% off and 85% right in sign). RPBE met it. Trends between faces are barely tested. No measured case had a halogen, a precursor or a large ligand, or was on Mo or a silicide.", "A random 162 steps were searched again on PET-MAD alone, about three times as hard and from another seed. In rev-vdW-DF2 its top was over 0.1 eV lower (about 14% of a typical barrier) in 24, and that much higher in 11. Only 10 of the lower ones were converged saddles that lead to the products, and those were at most 0.5 eV lower.", "As a test of the program alone, VASP made r²SCAN+rVV10 single points on the same structures for 1099 steps of smaller fragments without spin. Its barriers differed from our DFT code's by a mean 0.004 eV (0.6% of their mean size), and by at most 0.03."], "outcome": "The top is a saddle that was converged on DFT's forces, with a negative curvature along its mode. DFT relaxations from its two sides gave the structures before and after it. Those could stop at 0.05 eV/Å, so either may be a shelf and no true minimum.", "top_above_the_reactants_eV": {"rev-vdW-DF2": 0.36, "r²SCAN+rVV10": 0.38, "optB88-vdW": 0.43, "RPBE": 0.29, "range": "0.14 eV, 38% of their mean size (0.07 eV without RPBE)"}, "top_above_the_free_molecule_eV": {"rev-vdW-DF2": -3.45, "r²SCAN+rVV10": -3.84, "optB88-vdW": -3.23, "RPBE": -2.45, "range": "1.39 eV, 43% of their mean size (0.61 eV without RPBE)", "signs": "agree"}, "reaction_energy_eV": {"rev-vdW-DF2": -0.21, "r²SCAN+rVV10": -0.24, "optB88-vdW": -0.15, "RPBE": -0.29, "range": "0.14 eV, 63% of their mean size (0.09 eV without RPBE)", "signs": "agree"}, "rates": {"about": "By transition-state theory, at kT/h over the highest in free energy of the top and the two sides, with no tunnelling, diffusion or count of equivalent paths. Where two fragments meet, a constant is per site, and is to be multiplied by both coverages. The adsorbate's atoms vibrate harmonically on a rigid slab, with imaginary modes and those under 50 cm⁻¹ raised to that, which understates the entropy of what is loosely bound.", "°C": [200, 300, 400], "forward": {"rev-vdW-DF2_zero_point_change_to_the_top_eV": -0.14, "rev-vdW-DF2_prefactor_over_the_top_at_300_°C_per_s": "1.2e+13", "log10_rate_constant_per_s": {"rev-vdW-DF2": [10.7, 11.2, 11.6], "r²SCAN+rVV10": [10.5, 11.0, 11.4], "optB88-vdW": [10.0, 10.6, 11.0], "RPBE": [11.4, 11.8, 12.0], "range": [1.4, 1.2, 1.0], "range_without_RPBE": [0.7, 0.6, 0.6]}}, "backward": {"rev-vdW-DF2_zero_point_change_to_the_top_eV": -0.01, "rev-vdW-DF2_prefactor_over_the_top_at_300_°C_per_s": "7.3e+12", "log10_rate_constant_per_s": {"rev-vdW-DF2": [6.9, 8.0, 8.7], "r²SCAN+rVV10": [6.4, 7.6, 8.4], "optB88-vdW": [6.8, 7.9, 8.7], "RPBE": [6.7, 7.9, 8.6], "range": [0.5, 0.4, 0.3], "range_without_RPBE": [0.5, 0.4, 0.3]}}, "from_the_gas": {"about": "Of an ideal gas that is trapped at every collision, and then either leaves or takes this step, on 15 sites a nm².", "collisions_per_site_and_s_at_10_Pa": [12000.0, 11000.0, 10000.0], "log10_chance_per_collision": {"rev-vdW-DF2": [0.0, 0.0, 0.0], "r²SCAN+rVV10": [0.0, 0.0, 0.0], "optB88-vdW": [0.0, 0.0, 0.0], "RPBE": [0.0, 0.0, 0.0], "range": [0.0, 0.0, 0.0], "range_without_RPBE": [0.0, 0.0, 0.0]}}}, "in_rev-vdW-DF2": {"apart": {"CHCOH*": "C to 2 Rh (×2)", "CCOH*": "C to 3 Rh; C to 2 Rh", "H*": "H to 2 Rh"}, "along_the_path": {"before": {"eV_against_the_top_on_the_structures_mesh": -0.26, "parting_C1–H2_Å": 1.15, "bonded": "C to 3 Rh; H to 1 Rh; C to 2 Rh"}, "top": {"eV_against_the_top_on_the_structures_mesh": 0.0, "parting_C1–H2_Å": 1.57, "bonded": "C to 3 Rh; H to 1 Rh; C to 2 Rh"}, "after": {"eV_against_the_top_on_the_structures_mesh": -0.56, "parting_C1–H2_Å": 3.32, "bonded": "C to 3 Rh; H to 3 Rh; C to 2 Rh"}}, "at_the_top": {"bonds_to_the_slab_Å": {"C1–Rh(s)": [2.02, 2.02, 2.04], "H2–Rh(s)": [1.64], "C3–Rh(s)": [2.1, 2.1]}, "own_bonds_Å": {"C1–C3": 1.44, "C3–O4": 1.36, "O4–H5": 0.98}, "bader_charge_e": -0.39, "bader_charges_e": {"C1": -0.3, "H2": 0.02, "C3": 0.38, "O4": -1.05, "H5": 0.57}, "work_function_eV": {"clean": 5.15, "with_it": 4.87}, "d_band_centre_of_the_bonded_atoms_when_clean_eV": -1.76, "largest_move_of_a_slab_atom_Å": 0.22, "wavenumbers_cm-1": "758i 130 192 315 352 368 405 413 515 708 993 1164 1297 1827 3621", "structure_Å": "C1 0.00 0.00 0.09; H2 0.81 1.00 0.99; C3 -0.72 -0.88 0.97; O4 -0.58 -0.71 2.32; H5 -1.12 -1.38 2.78; Rh(s) -1.21 0.69 -1.38; Rh(s) 0.92 -1.05 -1.38; Rh(s) 1.23 1.51 -0.50; Rh(s) -0.54 -2.76 0.05; Rh(s) -2.59 -1.08 0.05"}}, "notes": ["No barrier was sought between the gas and its adsorbed state."], "run_times": ["a search for a fragment's poses with the learned potential PET-MAD (77 atoms): 682 s on 16 vCPUs (Intel Xeon).", "a search for a step's saddles with the learned potential PET-MAD (77 atoms): 770 s on 16 vCPUs (Intel Xeon).", "rev-vdW-DF2 search for a saddle and its ends in our DFT code, with the learned potential PET-MAD choosing the steps (77 atoms): 470 s on 16 vCPUs (AMD EPYC).", "rev-vdW-DF2 relaxation of a slab in our DFT code (72 atoms): 34 s on 16 vCPUs (AMD EPYC).", "rev-vdW-DF2 single point on a slab in our DFT code, with a search for lower electronic states, 3 runs (72 to 77 atoms): 25 to 1,194 s each on 16 vCPUs (AMD EPYC, Intel Xeon).", "r²SCAN+rVV10 single point on a slab in our DFT code, with a search for lower electronic states, 2 runs (72 to 77 atoms): 122 to 185 s each on 16 vCPUs (AMD EPYC).", "optB88-vdW single point on a slab in our DFT code, with a search for lower electronic states, 2 runs (72 to 77 atoms): 38 to 44 s each on 16 vCPUs (AMD EPYC).", "RPBE single point on a slab in our DFT code, with a search for lower electronic states, 2 runs (72 to 77 atoms): 29 to 44 s each on 16 vCPUs (AMD EPYC).", "searches for saddles and their ends with a learned potential, and not DFT (77 atoms): 33 s on one shared H100.", "rev-vdW-DF2 force constants of an adsorbate by finite differences in our DFT code (77 atoms): 709 s on 16 vCPUs (AMD EPYC)."]}